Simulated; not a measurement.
{"property": "how strain changes a point defect's energies", "host": "zinc-blende CdTe", "formula": "CdTe", "defect": "Tc on a site of Cd", "symbol": "Tc_Cd", "method": "Plane-wave PAW DFT, in a supercell of 256 sites with one k-point away from Γ, Gaussian smearing of 0.01 eV and no symmetry, at 0 K and without vibrations, dispersion or spin–orbit coupling. Each charge starts from its own lowest site, structure and spin, which a search of many sites, rebonded shapes and random moves had found in r²SCAN and HSE06, without strain. Other low shapes or spins were tried again here, and any that came lower was taken. HSE06 relaxed the atoms to 0.005 eV/Å without strain, and to 0.01 at each strain of the series. DD-r²SCAN and r²SCAN each moved the atoms again, without strain. Each method has its own lattice and elastic constants, and its cutoff's middle is 390 eV in HSE06, 570 eV in DD-r²SCAN and 570 eV in r²SCAN. DD-r²SCAN is a dielectric-dependent global hybrid on r²SCAN, whose 13.3% of exact exchange is the inverse of r²SCAN's optical permittivity. Each relaxed cell was searched for lower electronic states, with an open shell's net spin held. A strained one starts from the unstrained structure and magnetic order, so another form may come lower under strain. Dipoles come from the stress less the perfect supercell's, averaged over the defect's own symmetry. Charged formation energies have Kumagai and Oba's correction, with r²SCAN's static permittivity and its slope in the strain. Their dipoles take the band edge's own slope, in place of the program's estimated offset.", "known_error": "Against measurements, and as a share of their mean size, HSE06 missed the volumes of 12 dopants in Si, Ge, GaAs and diamond by 20% on average, the pressure shifts of 16 levels in Si, Ge, GaAs and InP by 19%, and the traceless dipoles of 6 defects in Si and diamond by 26%, with every clear sign right. Most of those levels' shifts are largely the band's own. No other host was checked, and so no oxide or nitride.", "definitions": "Strain and stress are positive in tension. The conventional cell's a lies along x and its b in the plane of x and y, and tensors are listed as xx, yy, zz, yz, xz and xy. The elastic dipole is minus the formation energy's slope in the strain, with the atoms' chemical potentials fixed. The relaxation volume is that energy's slope in the pressure, where 1 Å³ is 6.24 meV/GPa. It's the crystal's change of volume at a fixed number of sites. An atom's listed neighbours are only its nearest, and may leave out bonds that are over about a tenth longer. A charged defect's values depend on where its electrons go, and have the Fermi level tied to the valence band's top unless they name the conduction band. Where a strain splits either edge, dipoles and slopes take its mean, while the series takes the highest valence state and the lowest conduction one. Under biaxial strain the crystal is a film on the named plane with a free face, and under uniaxial stress a bar along the named direction with free sides, both by linear elasticity. Slopes are for the printed orientation under each equivalent plane or direction. The series takes at each sign the one that lowers the energy most, as if the defect could turn. Each charge is oriented and turned by itself, so the difference of two charges' printed slopes needn't be a level's.", "notes": ["At the charge +1: Another spin lay close in the search, so the spin is uncertain."], "host_crystal": {"space_group": "F-43m", "a_b_c_Å": {"HSE06": [6.564, 6.564, 6.564], "DD-r²SCAN": [6.542, 6.542, 6.542], "r²SCAN": [6.557, 6.557, 6.557]}, "volume_per_atom_Å3": {"HSE06": 35.35, "DD-r²SCAN": 34.99, "r²SCAN": 35.25}, "bulk_modulus_GPa": {"HSE06": 40, "DD-r²SCAN": 42, "r²SCAN": 40}, "elastic_constants_in_HSE06_GPa": {"C11": 52, "C12": 33, "C44": 20}, "band_gap_eV": {"HSE06": 1.5, "DD-r²SCAN": 1.83, "r²SCAN": 1.17}, "gap_under_pressure_meV_per_GPa": {"HSE06": 86.0, "DD-r²SCAN": 83.1, "r²SCAN": 79.6}, "dipole_to_add_per_unit_charge_for_the_conduction_band_in_HSE06_eV": [3.4, 3.4, 3.4, 0.0, 0.0, 0.0]}, "states": [{"charge": 1, "net_spin_μB": 4, "structure_in_HSE06": {"point_group_within_0.04_Å": "-42m", "in_words": "One Tc has 4 Te at 2.72 Å, and lies on a site of Cd, which in the perfect crystal has 4 neighbours at a mean 2.84 Å. The largest moments, in μB, are 3.36 on Tc.", "nearest_atoms_Å": ["Tc 0.00 0.00 0.00", "Te -1.63 -1.45 -1.63", "Te 1.63 1.45 -1.63", "Te 1.63 -1.45 1.63", "Te -1.63 1.45 1.63"]}, "Bader_charges_and_volumes_in_HSE06": "Tc +0.68 e and 25.0 Å³; the perfect host's Cd +0.63 e and 24.9 Å³; the perfect host's Te -0.63 e and 45.7 Å³", "elastic_dipole_eV": {"HSE06": [0.5, -3.3, 0.5, 0.0, 0.0, 0.0], "DD-r²SCAN": [0.7, -3.1, 0.7, 0.0, 0.0, 0.0], "r²SCAN": [0.3, -3.3, 0.3, 0.0, 0.0, 0.0]}, "relaxation_volume_Å3": {"HSE06": -3.0, "DD-r²SCAN": -2.3, "r²SCAN": -3.6}, "relaxation_volume_with_the_Fermi_level_at_the_conduction_band_Å3": {"HSE06": 10.8, "DD-r²SCAN": 11.0, "r²SCAN": 9.1}, "slopes_of_the_formation_energy": {"meV_per_%_of_biaxial_strain": {"(0 0 1), (1 0 0)": {"HSE06": 34, "DD-r²SCAN": 34, "r²SCAN": 34}, "(0 1 0)": {"HSE06": -53, "DD-r²SCAN": -55, "r²SCAN": -49}}, "meV_per_%_of_strain_under_uniaxial_stress": {"[1 1 0], [1 -1 0], [0 1 1], [0 1 -1]": {"HSE06": 17, "DD-r²SCAN": 17, "r²SCAN": 17}, "[1 0 -1], [1 0 1]": {"HSE06": -26, "DD-r²SCAN": -28, "r²SCAN": -25}}}}, {"charge": 0, "net_spin_μB": 5, "structure_in_HSE06": {"point_group_within_0.04_Å": "-43m", "in_words": "One Tc has 4 Te at 2.81 Å, and lies on a site of Cd, which in the perfect crystal has 4 neighbours at a mean 2.84 Å. The largest moments, in μB, are 4.08 on Tc, 0.14 on Te, 0.14 on Te and 0.14 on Te.", "nearest_atoms_Å": ["Tc 0.00 0.00 0.00", "Te -1.62 -1.62 -1.62", "Te 1.62 1.62 -1.62", "Te 1.62 -1.62 1.62", "Te -1.62 1.62 1.62"]}, "Bader_charges_and_volumes_in_HSE06": "Tc +0.72 e and 26.7 Å³", "elastic_dipole_eV": {"HSE06": [-0.4, -0.4, -0.4, 0.0, 0.0, 0.0], "DD-r²SCAN": [-0.3, -0.3, -0.3, 0.0, 0.0, 0.0], "r²SCAN": [-0.7, -0.7, -0.7, 0.0, 0.0, 0.0]}, "relaxation_volume_Å3": {"HSE06": -1.8, "DD-r²SCAN": -1.0, "r²SCAN": -2.6}, "slopes_of_the_formation_energy": {"meV_per_%_of_biaxial_strain": {"(0 0 1), (0 1 0), (1 0 0)": {"HSE06": 3, "DD-r²SCAN": 2, "r²SCAN": 4}}, "meV_per_%_of_strain_under_uniaxial_stress": {"[1 1 0], [1 -1 0], [1 0 -1], [0 1 1], [0 1 -1], [1 0 1]": {"HSE06": 2, "DD-r²SCAN": 1, "r²SCAN": 2}}}}], "levels": [{"transition": "(+1/0)", "above_the_valence_band_eV": {"HSE06": 0.19, "DD-r²SCAN": 0.27, "r²SCAN": 0.18}, "growth_of_its_distance_from_the_valence_band_meV_per_GPa": {"HSE06": 8, "DD-r²SCAN": 8, "r²SCAN": 6}, "growth_of_its_distance_from_the_conduction_band_meV_per_GPa": {"HSE06": 78, "DD-r²SCAN": 75, "r²SCAN": 73}}], "agreement_of_the_methods": "Each of the defect's volumes and slopes has 3 methods. Of the 9 that aren't close to zero, they agree on every sign, and their range is a median 10% of the largest size. They agree on the order of the charges' volumes.", "series_in_HSE06": {"hydrostatic_pressure": {"volume_change_%": [-1.5, 0.0, 1.5], "pressure_GPa": [0.61, 0.0, -0.57], "band_gap_eV": [1.552, 1.501, 1.45], "charge_+1": {"change_in_formation_energy_meV": [-12, 0, 10], "the_same_at_the_conduction_band_meV": [40, 0, -40], "mean_distance_from_Tc_to_its_4_nearest_Te_Å": [2.71, 2.721, 2.732]}, "charge_0": {"change_in_formation_energy_meV": [-7, 0, 6], "mean_distance_from_Tc_to_its_4_nearest_Te_Å": [2.798, 2.812, 2.826]}, "(+1/0)_above_the_valence_band_eV": [0.192, 0.187, 0.183]}, "biaxial_strain_on_(0 0 1)_unless_another_is_named": {"strain_%": [-2.0, -1.0, 0.0, 1.0, 2.0], "stress_GPa": [-0.88, -0.43, 0.0, 0.41, 0.79], "volume_change_per_unit_strain": 0.7, "band_gap_eV": [1.487, 1.497, 1.501, 1.427, 1.356], "rise_of_the_valence_top_beyond_its_mean_slope_meV": [56, 27, 0, 48, 92], "what_spin–orbit_coupling_would_add_to_that_rise_meV": [2, 1, 0, -23, -43], "charge_+1": {"plane": ["(0 0 1)", "(0 0 1)", null, "(0 1 0)", "(0 1 0)"], "change_in_formation_energy_meV": [-21, -10, 0, -4, -12], "the_same_at_the_conduction_band_meV": [-35, -13, 0, -77, -156], "mean_distance_from_Tc_to_its_4_nearest_Te_Å": [2.709, 2.715, 2.721, 2.725, 2.729]}, "charge_0": {"change_in_formation_energy_meV": [-10, -4, 0, 2, 3], "mean_distance_from_Tc_to_its_4_nearest_Te_Å": [2.799, 2.806, 2.812, 2.819, 2.826]}, "(+1/0)_above_the_valence_band_eV": [0.198, 0.193, 0.187, 0.193, 0.202]}, "uniaxial_stress_along_[1 1 0]_unless_another_is_named": {"strain_%": [-1.0, 0.0, 1.0], "stress_GPa": [-0.42, 0.0, 0.41], "volume_change_per_unit_strain": 0.35, "band_gap_eV": [1.472, 1.501, 1.464], "rise_of_the_valence_top_beyond_its_mean_slope_meV": [40, 0, 24], "what_spin–orbit_coupling_would_add_to_that_rise_meV": [-18, 0, -5], "charge_+1": {"direction": ["[1 1 0]", null, "[1 0 -1]"], "change_in_formation_energy_meV": [19, 0, -2], "the_same_at_the_conduction_band_meV": [-9, 0, -39], "mean_distance_from_Tc_to_its_4_nearest_Te_Å": [2.718, 2.721, 2.723]}, "charge_0": {"change_in_formation_energy_meV": [-2, 0, 1], "mean_distance_from_Tc_to_its_4_nearest_Te_Å": [2.809, 2.812, 2.815]}, "(+1/0)_above_the_valence_band_eV": [0.166, 0.187, 0.191]}}, "run_times": ["r²SCAN relaxation and search for lower states of the perfect supercell, in the DFT code (256 atoms): 602 s on 32 vCPUs (AMD EPYC).", "r²SCAN relaxation, in the DFT code, 2 runs (256 atoms): 480 to 1,025 s each on 32 vCPUs (AMD EPYC 9755, Intel Xeon 6975P-C).", "HSE06 relaxation and search for lower states of the perfect supercell, in the DFT code (256 atoms): 171 s on one H100.", "HSE06 relaxation, in the DFT code, 2 runs (256 atoms): 29 to 87 s each on one H100.", "HSE06 relaxation and search for lower states, in the DFT code, 2 runs (256 atoms): 183 to 226 s each on one H100.", "HSE06 relaxations and searches for lower states under strain of the perfect supercell, in the DFT code, 5 runs (256 atoms): 313 to 651 s each on one H100.", "HSE06 relaxations and searches for lower states under strain, in the DFT code, 2 runs (256 atoms): 1,233 to 1,492 s each on one H100.", "DD-r²SCAN relaxation and search for lower states of the perfect supercell, in the DFT code (256 atoms): 334 s on one H200.", "DD-r²SCAN relaxation and search for lower states, in the DFT code, 2 runs (256 atoms): 397 to 479 s each on one H100.", "r²SCAN relaxation and search for lower states, in the DFT code, 2 runs (256 atoms): 2,369 to 2,549 s each on 32 vCPUs (AMD EPYC 9755)."]}